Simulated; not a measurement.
{"formula": "Sc4CSb2", "space_group": "I4/mmm", "property": "relaxed structure and formation energy", "method": {"name": "r²SCAN", "program": "dft", "known_error": "On compounds other than oxides and halides in our tests, it missed measured formation enthalpies by 0.06 eV per atom and volumes by 1.6% on average. Its competing phases and elements may have used one too. Put on one zero, their energies agreed within 0.13 meV per atom in nine of ten, but about one magnetic run in fifty ended in another state."}, "notes": ["A learned potential took the relaxation's first steps, and DFT finished it. No distortion of lower symmetry was looked for, except any that an order of spins or orbitals brings, so the crystal may be unstable against one.", "The values with spin–orbit coupling rest on a further run, with no atom moved and the spins started along c. All the others leave it out.", "The hull is built from a list of measured and predicted phases of these elements, in the same method. Most of those were relaxed by a learned potential and then loosely by DFT, which in a few left the potential's cell as it was.", "In our tests the cohesive energies of 22 transition metals missed by 0.4 eV per atom on average, and a compound carries its elements' errors in proportion.", "The states at the Fermi level are averaged over about 0.1 eV.", "A label such as Sc1 counts that element's sites, in the structure's order.", "The formation energy is relative to hcp Sc (ferromagnetic in r²SCAN, unlike the real metal; the moments lower that metal by about 40 meV per Sc atom), graphite and rhombohedral Sb.", "Our list of phases has no other structure of this formula, so none was compared."], "caution": "Some of these results are doubtful; see the notes after them.", "values": {"formation_energy_eV_per_atom": -0.993, "energy_above_hull_meV_per_atom": 0, "cohesive_energy_eV_per_atom": 5.11, "band_gap_eV": 0.0, "states_at_fermi_level_per_eV_per_atom": 0.7, "unenhanced_sommerfeld_coefficient_mJ_per_K2_per_mol_of_atoms": 1.65, "density_g_per_cm3": 4.93, "volume_Å3_per_atom": 20.93, "magnetic_order": "ferromagnetic", "kind_of_order_is_decided_in_this_method": false, "net_moment_μB_per_formula_unit": 1.2, "formation_energy_with_spin_orbit_eV_per_atom": -0.992, "band_gap_with_spin_orbit_eV": 0.0, "states_at_fermi_level_with_spin_orbit_per_eV_per_atom": 0.7, "dimensions_of_bonding": 3, "is_polar": false, "nearest_neighbours_Å": {"Sc–C": 2.22, "Sc–Sb": 2.99}, "neighbours": {"Sc1": "2 C at 2.22 Å (180° apart), 4 Sb at 3.09 Å and 8 Sc (4 at 3.14 and 4 at 3.19 Å)", "Sc2": "1 C at 2.29 Å, 5 Sb (1 at 2.99 and 4 at 3.14 Å) and 4 Sc at 3.19 Å", "C": "6 Sc (4 at 2.22 and 2 at 2.29 Å) [CSc₆ octahedron]", "Sb": "9 Sc (1 at 2.99, 4 at 3.09 and 4 at 3.14 Å)"}, "lowest_mixture_of_other_formulas": [{"formula": "Sc10C3Sb4", "space_group": "I4/mmm", "share_of_atoms": 0.809, "formation_energy_eV_per_atom": -0.936, "structure_is_from": "Alexandria"}, {"formula": "ScSb", "space_group": "Fm-3m", "share_of_atoms": 0.191, "formation_energy_eV_per_atom": -1.121, "structure_is_from": "the Materials Project"}], "energy_above_that_mixture_meV_per_atom": -22}, "structure": {"cell": {"a": 4.441, "c": 14.855}, "sites": [["Sc", "4c", 0, 0.5, 0], ["Sc", "4e", 0, 0, 0.1542], ["C", "2a", 0, 0, 0], ["Sb", "4e", 0, 0, 0.3555]], "relaxed_in": "r²SCAN", "before_relaxation": {"source": "a calculated one from the Open Quantum Materials Database", "space_group": "I4/mmm", "cell": {"a": 4.458, "c": 14.841}, "sites": [["Sc", "4c", 0, 0.5, 0], ["Sc", "4e", 0, 0, 0.1531], ["C", "2a", 0, 0, 0], ["Sb", "4e", 0, 0, 0.3549]]}}, "notes_on_the_results": {"notes": ["The relaxed crystal is itself among the listed phases, one from OQMD.", "The magnetic order is undecided, since the lowest states are too close to rank with confidence. DFT often gives a metal weak moments that the real one lacks, so this one's may not be real."]}, "run_times": {"relaxation_and_ground_state": ["The learned potential PET-MAD, first guess at the structure, which DFT may not use (7 atoms): 10 s on 4 vCPUs (Intel Xeon).", "r²SCAN single point, 8 runs (7 atoms): from 8 s (75 k-points, spin-polarised) to 36 s (800 k-points, spin-polarised) on 4 vCPUs (AMD EPYC), summing to 2.3 min.", "r²SCAN single point, 6 runs (14 atoms, spin-polarised, light settings): from 11 s (196 k-points) to 57 s (288 k-points) on 16 vCPUs (AMD EPYC), summing to 2.9 min.", "r²SCAN relaxation (7 atoms, 288 k-points, spin-polarised, 5 steps): 12 s on 16 vCPUs (AMD EPYC).", "r²SCAN relaxation (7 atoms, 288 k-points, 5 steps): 15 s on 4 vCPUs (AMD EPYC).", "r²SCAN single point with band energies (7 atoms, 800 k-points, bands at 172 k-points, spin-polarised): 22 s on 16 vCPUs (AMD EPYC).", "r²SCAN single point with density of states (7 atoms, 147 k-points, 1,176-point k-mesh for the density of states, spin-polarised): 12 s on 16 vCPUs (AMD EPYC).", "r²SCAN+SOC single point with density of states (7 atoms, 147 k-points, 1,176-point k-mesh for the density of states): 47 s on 16 vCPUs (AMD EPYC).", "Together these used 81 vCPU-minutes."]}}